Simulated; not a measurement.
{"formula": "Sc6P2Se3S", "space_group": "C2/m", "property": "Bader charges", "method": {"name": "r²SCAN, with Bader's analysis of the density", "program": "our DFT code", "known_error": "In our tests on over 100 crystals, our DFT code's and VASP's mean charges of an element differed by 0.01 e in the median, and by about 0.3 e at most, in perchlorates, where our DFT code's match a calculation with all the electrons."}, "notes": ["A Bader charge is not an oxidation state: in a salt it's usually smaller, and in an alloy it also counts how the atoms share the space.", "Our own script averages the atoms' charges, and gives any maximum of the density on a bond between two like atoms of a non-metal or metalloid to those atoms.", "Electrons between the atoms, as in an electride, count as an atom's unless the density has a maximum there."], "structure": {"cell": {"a": 16.643, "b": 3.777, "c": 7.651, "beta": 104.27}, "sites": [["Sc", "4i", 0.1636, 0, 0.6009], ["Sc", "4i", 0.1727, 0, 0.0693], ["Sc", "4i", 0.4925, 0, 0.2609], ["P", "4i", 0.3335, 0, 0.1673], ["Se", "2a", 0, 0, 0], ["Se", "4i", 0.335, 0, 0.6658], ["S", "2c", 0, 0, 0.5]], "relaxed_in": "r²SCAN", "starting_structure": "a calculated one from the Alexandria database"}, "values": {"mean_charges_e": {"Sc": 1.65, "P": -1.98, "Se": -1.43, "S": -1.63}, "mean_basin_volumes_Å3": {"Sc": 11.0, "P": 27.2, "Se": 29.1, "S": 25.4}}, "ground_state": {"method": "r²SCAN", "program": "our DFT code", "energy_above_hull_meV_per_atom": 15, "magnetic_order": "none"}, "run_times": {"this_property": ["Our DFT code, r²SCAN single point with Bader charges (12 atoms, 450 k-points): 18 s on 16 vCPUs (AMD EPYC)."]}}